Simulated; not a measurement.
{"formula": "ZrZnAl2", "space_group": "P4/mmm", "property": "relaxed structure and formation energy", "method": {"name": "r²SCAN", "program": "dft", "known_error": "On alloys and other crystals with few anions or none in our tests, it missed measured formation enthalpies by 0.05 eV per atom and volumes by 1.5% on average. Its competing phases and elements may have used any of our builds. Put on one zero, their energies agreed within 0.13 meV per atom in nine of ten, but about one magnetic run in fifty ended in another state."}, "notes": ["A learned potential took the relaxation's first steps, and DFT finished it. No distortion of lower symmetry was looked for, except any that an order of spins or orbitals brings, so the crystal may be unstable against one.", "The hull is built from a list of measured and predicted phases of these elements, in the same method. Most of those were relaxed by a learned potential and then loosely by DFT, which in a few left the potential's cell as it was.", "In our tests the cohesive energies of 22 transition metals missed by 0.4 eV per atom on average, and a compound carries its elements' errors in proportion.", "The states at the Fermi level are averaged over about 0.1 eV.", "The formation energy is relative to ω-Zr (lower in r²SCAN than its usual form), hcp Zn and fcc Al.", "Our list of phases has no other structure of this formula, so none was compared.", "The relaxed crystal is itself among the listed phases, one from the Materials Project."], "structure": {"cell": {"a": 4.077, "c": 4.021}, "sites": [["Zr", "1a", 0, 0, 0], ["Zn", "1c", 0.5, 0.5, 0], ["Al", "2e", 0, 0.5, 0.5]], "relaxed_in": "r²SCAN", "before_relaxation": {"source": "a calculated one from the Materials Project", "space_group": "P4/mmm", "cell": {"a": 4.074, "c": 4.023}, "sites": [["Zr", "1a", 0, 0, 0], ["Zn", "1c", 0.5, 0.5, 0], ["Al", "2e", 0, 0.5, 0.5]]}}, "values": {"formation_energy_eV_per_atom": -0.516, "energy_above_hull_meV_per_atom": 0, "cohesive_energy_eV_per_atom": 4.1, "band_gap_eV": 0.0, "states_at_fermi_level_per_eV_per_atom": 0.23, "unenhanced_sommerfeld_coefficient_mJ_per_K2_per_mol_of_atoms": 0.55, "density_g_per_cm3": 5.23, "volume_Å3_per_atom": 16.71, "magnetic_order": "none", "dimensions_of_bonding": 3, "is_polar": false, "nearest_neighbours_Å": {"Zn–Al": 2.86, "Zr–Al": 2.86}, "neighbours": {"Zr": "8 Al at 2.86 Å and 4 Zn at 2.88 Å [cuboctahedron]", "Zn": "8 Al at 2.86 Å and 4 Zr at 2.88 Å [cuboctahedron]", "Al": "4 Zr at 2.86 Å, 4 Zn at 2.86 Å and 4 Al at 2.88 Å [cuboctahedron]"}, "lowest_mixture_of_other_formulas": [{"formula": "Zr2Zn3Al3", "space_group": "Im-3m", "share_of_atoms": 0.667, "formation_energy_eV_per_atom": -0.49, "structure_is_from": "our own calculations"}, {"formula": "ZrAl3", "space_group": "I4/mmm", "share_of_atoms": 0.333, "formation_energy_eV_per_atom": -0.525, "structure_is_from": "the Materials Project"}], "energy_above_that_mixture_meV_per_atom": -15}, "notes_on_the_results": {"notes": ["No lower state came from starting with parallel spins."]}, "run_times": {"relaxation_and_ground_state": ["The learned potential PET-MAD, first guess at the structure, which DFT may not use (4 atoms): 8 s on 4 vCPUs (AMD EPYC).", "r²SCAN single point, 4 runs (4 atoms): from 4 s (432 k-points, spin-polarised, light settings) to 6 s (128 k-points, spin-polarised) on 4 vCPUs, summing to 20 s.", "r²SCAN relaxation, 2 runs (4 atoms, 5 steps): 10 s (588 k-points) and 17 s (3,168 k-points) on 4 vCPUs.", "r²SCAN single point with band energies (4 atoms, 640 k-points, bands at 298 k-points): 6 s on 4 vCPUs (Intel Xeon Platinum 8488C).", "Together these used 4.1 vCPU-minutes."]}}